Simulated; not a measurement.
{"formula": "La2CuNiO6", "space_group": "P-1", "property": "magnetic moments under pressure", "method": {"name": "r²SCAN+U (U = 2.4 eV on Ni), from cells of slightly less and more volume with the shape and atoms relaxed, at 0 K", "program": "dft", "known_error": "In our tests of r²SCAN on three strongly magnetic metals, the net moment's fall with pressure was within 12% of the measured one in two of them, but three times too small in YFe₂, and in 29 crystals whose d ln m/d ln V was 1 or more, another meta-GGA found no magnetic order in half, and typically differed by a factor of two in the rest."}, "notes": ["The remaining notes are on the crystal's structure and ground state.", "r²SCAN binds monovalent Cu in oxides too weakly against divalent Cu and the metal, by about 0.1 eV for each Cu atom in our test against measurement. So it makes Cu₂O unstable against CuO and Cu, though the real one is stable.", "r²SCAN+U can choose the wrong magnetic order, or give one to a crystal that really has none."], "caution": "Some of these results are doubtful; see the notes after them.", "structure": {"cell": {"a": 5.401, "b": 5.407, "c": 5.426, "alpha": 91.71, "beta": 119.63, "gamma": 118.14}, "sites": [["La", "2i", 0.4982, 0.7478, 0.2499], ["Cu", "1a", 0, 0, 0], ["Ni", "1g", 0, 0.5, 0.5], ["O", "2i", 0.0156, 0.2942, 0.7879], ["O", "2i", 0.0642, 0.8127, 0.7458], ["O", "2i", 0.4935, 0.7206, 0.7077]], "relaxed_in": "r²SCAN+U (U = 2.4 eV on Ni)", "starting_structure": "a calculated one from the Alexandria database"}, "values": {"log_moment_slope_with_log_volume": null, "hydrostatic_bulk_modulus_GPa": null}, "ground_state": {"method": "r²SCAN+U", "program": "dft", "energy_above_hull_meV_per_atom": 24, "magnetic_order": "antiferromagnetic", "kind_of_order_is_decided_in_this_method": false}, "notes_on_the_results": {"notes": ["Under pressure the cell shears or folds, by up to 48.0%, so no slope is given.", "Its elastic constants didn't settle whether the structure is mechanically stable, and these results are for it with its symmetry kept.", "The remaining notes are on the crystal's structure and ground state.", "The crystal's relaxation began in space group R-3 with 10 atoms in the primitive cell, and didn't keep that symmetry.", "The magnetic order is undecided, since the lowest states are too close to rank with confidence.", "Against the structure on which the magnetic orders were first compared, the lowest one's relaxation strains the crystal by up to 2.2% and shifts atoms by up to 0.16 Å.", "The crystal comes out as a metal with its U, which suits insulators: a U favours moments, and an order of charges or orbitals that would open a gap can be missed."]}, "run_times": {"this_property": ["r²SCAN+U relaxation in a fixed cell, 9 runs (20 atoms, 392 k-points, spin-polarised): from 99 s (3 steps) to 3.1 min (5 steps) on 16 vCPUs (AMD EPYC), summing to 22 min."]}}